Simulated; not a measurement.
{"formula": "PbSO4", "space_group": "Pnma", "property": "Seebeck coefficient against doping and temperature", "of": {"carriers": "electrons"}, "method": {"name": "Boltzmann equation at a constant relaxation time, on r²SCAN's bands with spin–orbit coupling", "program": "The DFT code and BoltzTraP2 26.3.1", "known_error": "In our only tests with gaps over 1 eV in r²SCAN, on three oxides and TiCoSb, whose gaps reach 2.2 eV, it fell short of all 14 measured coefficients, typically by a third. Our checks add no k-points between the lines that a note describes, so a value can occasionally be off by several times what they show, above all where many bands cross near an edge, as in a supercell."}, "notes": ["Each mass is that of one parabolic band with as many electrons and the same conductivity or Seebeck coefficient.", "The values without an axis are for grains of all orientations side by side.", "While one sign of carrier conducts, the coefficient depends on how the relaxation time changes with energy, and not on its length. The second set of values has scattering in proportion to the density of states, which in doped crystals missed measurements by more, nearly always falling short, and sometimes had the wrong sign.", "Doping only moves the Fermi level in the static crystal's bands, which is crude at 10²¹ per cm³. Phonon drag and polarons are left out, and whether the crystal can be so doped or so heated isn't calculated.", "The remaining notes are on the crystal's structure and ground state.", "The gap in r²SCAN is typically 20 to 30% too narrow, by our tests.", "With spin–orbit coupling a gap in r²SCAN is usually too narrow, so it needn't be nearer the real one than the gap without."], "caution": "Some of these results are doubtful; see the notes after them.", "structure": {"cell": {"a": 14.189, "b": 5.238, "c": 4.716}, "sites": [["Pb", "4c", 0.1005, 0.25, 0.2044], ["S", "4c", 0.3651, 0.25, 0.1637], ["O", "4c", 0.27, 0.25, 0.2838], ["O", "4c", 0.3646, 0.25, 0.8505], ["O", "8d", 0.0817, 0.5188, 0.76]], "relaxed_in": "r²SCAN", "starting_structure": "a calculated one from the Materials Project"}, "values": {"net_doping_per_cm3": [1e+18, 1e+19, 1e+20, 1e+21], "seebeck_coefficient_microvolt_per_K": {"300 K": [-687, -489, -294, -116], "600 K": [-762, -563, -366, -172], "900 K": [-798, -600, -402, -205]}, "seebeck_coefficient_with_scattering_by_density_of_states_microvolt_per_K": {"300 K": [-633, -435, -243, -84], "600 K": [-722, -523, -326, -138], "900 K": [-768, -570, -372, -178]}, "seebeck_coefficient_by_axis_microvolt_per_K": {"a": {"300 K": [-669, -471, -275, -103], "600 K": [-750, -552, -354, -164], "900 K": [-789, -591, -392, -197]}, "b": {"300 K": [-695, -497, -302, -121], "600 K": [-767, -568, -371, -176], "900 K": [-803, -604, -406, -209]}, "c": {"300 K": [-695, -497, -301, -121], "600 K": [-765, -566, -368, -173], "900 K": [-799, -600, -402, -205]}}, "conductivity_over_relaxation_time_1e18_per_ohm_m_s": {"300 K": [0.011, 0.11, 1.1, 9.6], "600 K": [0.0087, 0.087, 0.86, 7.8], "900 K": [0.007, 0.07, 0.69, 6.4]}, "conductivity_over_relaxation_time_by_axis_1e18_per_ohm_m_s": {"a": {"300 K": [0.01, 0.1, 0.99, 7.5], "600 K": [0.007, 0.07, 0.69, 6.0], "900 K": [0.0054, 0.054, 0.53, 4.8]}, "b": {"300 K": [0.015, 0.15, 1.4, 13], "600 K": [0.012, 0.12, 1.2, 11], "900 K": [0.0098, 0.098, 0.98, 9.1]}, "c": {"300 K": [0.0088, 0.088, 0.87, 8.0], "600 K": [0.0071, 0.071, 0.71, 6.5], "900 K": [0.0058, 0.058, 0.57, 5.3]}}, "fermi_level_above_the_conduction_band_bottom_eV": {"300 K": [-0.14, -0.08, -0.02, 0.06], "600 K": [-0.35, -0.23, -0.11, 0.03], "900 K": [-0.57, -0.39, -0.21, -0.02]}, "conductivity_mass_in_electron_masses": {"300 K": [2.5, 2.5, 2.6, 2.9], "600 K": [3.2, 3.2, 3.3, 3.6], "900 K": [4.0, 4.0, 4.1, 4.4]}, "seebeck_mass_in_electron_masses": {"300 K": [4.5, 4.5, 4.5, 4.3], "600 K": [4.0, 4.0, 4.0, 3.7], "900 K": [3.5, 3.5, 3.5, 3.3]}, "highest_power_factor_over_relaxation_time_1e10_W_per_m_K2_s": {"300 K": 14, "600 K": 23, "900 K": 27}, "doping_at_that_power_factor_per_cm3": {"300 K": 5e+20, "600 K": 9e+20, "900 K": 1e+21}, "seebeck_coefficient_at_that_power_factor_microvolt_per_K": {"300 K": -160, "600 K": -181, "900 K": -205}, "gap_of_these_bands_eV": 4.34}, "ground_state": {"method": "r²SCAN", "program": "dft", "energy_above_hull_meV_per_atom": 33, "magnetic_order": "none"}, "notes_on_the_results": {"notes": ["The bands have a gap of 4.34 eV, against a gap of 4.93 eV without spin–orbit coupling.", "The sums count the calculated bands' states within 1.2 eV of the band edges, with BoltzTraP2's limit on the Fermi function's argument (fd._FD_XMAX) set to 60. For the second set, our script finds the mean squared velocity at each energy in bins of 0.005 meV, on up to eight randomly shifted k-meshes.", "BoltzTraP2 interpolated the bands from 765 k-points that symmetry leaves distinct, and misses further points near the edges by about 1 meV. The crystal's lattice planes lie up to 14.2 Å apart, so each k-point near a band edge was put on a line of 16 across the zone, at right angles to those planes. As a check, the sums were repeated with lines of half as many, and with a Fourier series that is smoother from one line to the next, each time with other random shifts. That changes the given tables of Seebeck coefficients and conductivities by 2% or less, with a coefficient's size taken as at least 86 μV/K and at most 500.", "The highest power factor is sought among the dopings of 10¹⁷ to 10²¹ per cm³ that give the coefficient the carriers' own sign, and leave the Fermi level within 0.5 eV of the gap. At 900 K it is still rising at one of those limits.", "The remaining notes are on the crystal's structure and ground state.", "The crystal's relaxation moved far from the starting structure.", "The crystal lies 33 meV per atom above another structure of this formula, a measured one (COD 9015524) in space group Pnma too but with its atoms arranged differently."]}, "run_times": {"this_property": ["r²SCAN+SOC single point with band energies, 3 runs (24 atoms, 32 k-points): from 27 s (bands at 33 k-points) to 3.3 min (bands at 137 k-points) on 16 vCPUs, summing to 5.5 min.", "r²SCAN+SOC single point with band energies, 3 runs (24 atoms, 32 k-points, bands at 187 k-points): 4.6 to 5.6 min each on 16 vCPUs (Intel Xeon), summing to 15 min.", "BoltzTraP2, band interpolation and Boltzmann transport, 3 runs (24 atoms, 16 bands): from 17 s (417 irreducible k-points) to 37 s (765 irreducible k-points) on 4 vCPUs (AMD EPYC), summing to 77 s.", "Together these used 5.6 vCPU-hours."]}}